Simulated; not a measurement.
{"molecule": "RhH(PF3)4", "what": "The cross section and rate for the ionisation of hydridotetrakis(trifluorophosphine)rhodium by electrons, with its polarisability, in the gas", "formula": "HF12P4Rh", "ligands": {"PF3": "trifluorophosphine"}, "about": "Each species is calculated as one molecule in vacuum, in its lowest form found. Molecules are chosen to fill series, and some have never been made.", "series": ["The ions of MH(PF3)4, in the gas", "The ions of RhH(PF3)ₙ, in the gas"], "method": {"structure": "The lowest form found of the neutral, a singlet, from starts that the learned potential OrbMol-v2 proposed. It was relaxed in ωB97X-D3(BJ), in PySCF.", "cross_section": "The binary-encounter-Bethe (BEB) model of Kim and Rudd (Phys. Rev. A 50, 3954), a formula with no fitted constant, on the binding and kinetic energies of Hartree–Fock orbitals from PySCF 2.15.1. Those are in def2-TZVP. The level with the largest share (97%) of the orbital that ωB97X-D3(BJ)'s ion lacks is moved to ωB97M-V's vertical ionisation energy, as is any that lies above that, and the others keep Hartree–Fock's energies, which are often too deep. The rates depend strongly on those levels, so they're rougher than the peak. It's the total over all the ions that a collision gives, but leaves out excitation followed by autoionisation. Orbitals of like energies are listed together. Atoms beyond Ne have that basis uncontracted, and SBKJC core potentials, after Huo and Kim (Chem. Phys. Lett. 319, 576). Ionisation from those cores is left out.", "on_G₀W₀'s_levels": "The same sum, on ωB97X-D3(BJ)'s orbitals in that basis, with their binding energies from PySCF's G₀W₀ (density-fitted, by analytic continuation), and with no level moved. Each estimates a band of the photoelectron spectrum, without spin–orbit coupling, though beyond about 20 eV a real band often breaks up into satellites. Levels that DFT puts deeper than 40 eV only keep DFT's energies, and are marked so. A level's make-up is Löwdin's, in the free atoms' orbitals.", "dipole_and_polarisability": "ωB97M-V without its VV10 term, in PySCF, with all electrons in x2c-TZVPPall and diffuse functions. The polarisability is the electronic part alone, from the dipole in small static fields."}, "checks_against_measurements": ["On 1 measured peak cross section of a transition metal's compound, BEB on Hartree–Fock's levels is off by 0.30 Å² (2.0%), but that is too few to judge. BEB on G₀W₀'s levels is off by 9.7%.", "The rates, and the cross sections away from the peak, aren't checked.", "On 23 measured first photoelectron bands of transition metals' compounds (mostly closed shells), G₀W₀ is off by a mean of 0.25 eV (2.6%) and at most 0.7 eV, which passes the limit of 5% that was set beforehand. Their deeper levels aren't checked.", "On 16 measured polarisabilities (of hydrides, halides, three metallocenes and OsO4), ωB97M-V is off by a mean of 0.31 Å³ (3.6%), which passes the limit of 6% that was set beforehand, as do its trends. It had no case like this one, so this counts as unchecked."], "vertical_ionisation_energy_eV": {"ωB97M-V": 9.49, "PBE0-D3(BJ)": 9.38, "r²SCAN-D4": 9.22, "B2GP-PLYP-D3(BJ)": 9.74}, "Hartree–Fock_orbitals_[binding_eV,kinetic_eV,electrons]": [[10.5, 52.7, 4, "moved to the ionisation energy"], [12.8, 32.9, 2], [13.8, 68.7, 4], [15.9, 55.3, 6], [17.1, 48.0, 2], [18.7, 90.6, 8], [19.0, 88.8, 12], [19.5, 88.1, 4], [20.3, 81.7, 12], [20.7, 81.8, 4], [21.5, 68.7, 6], [22.1, 74.8, 12], [22.3, 64.0, 2], [22.6, 74.8, 4], [25.6, 63.1, 6], [26.1, 61.5, 2], [45.2, 104.7, 16], [46.7, 92.5, 8], [66.2, 64.8, 6], [103.7, 43.3, 2], [717.4, 1013.4, 24]], "BEB_cross_section_Å²": {"10 eV": 0.107, "12 eV": 0.553, "15 eV": 1.42, "20 eV": 3.54, "30 eV": 10.5, "50 eV": 18.7, "70 eV": 22.3, "100 eV": 23.9, "200 eV": 21.9, "500 eV": 14.5, "1000 eV": 9.21}, "its_peak": {"eV": 112, "Å²": 24.0}, "BEB_rate_coefficient_for_Maxwellian_electrons_m³_per_s": {"kT = 2 eV": {"value": 2.8e-16, "with_the_methods'_highest_and_lowest_ionisation_energies": [2.4e-16, 3.2e-16]}, "kT = 3 eV": {"value": 2.2e-15, "with_the_methods'_highest_and_lowest_ionisation_energies": [2e-15, 2.4e-15]}, "kT = 5 eV": {"value": 1.6e-14, "with_the_methods'_highest_and_lowest_ionisation_energies": [1.5e-14, 1.7e-14]}, "kT = 10 eV": {"value": 1e-13, "with_the_methods'_highest_and_lowest_ionisation_energies": [1e-13, 1.1e-13]}}, "on_G₀W₀'s_levels": {"G₀W₀_levels_[binding_eV,kinetic_eV,electrons,make-up]": [[9.4, 56.5, 4, "37% Rh 4d, 23% P 3p"], [11.5, 69.0, 4, "87% Rh 4d"], [11.9, 40.3, 2, "38% H 1s, 20% F 2p"], [13.8, 64.0, 4, "43% Rh 4d, 33% F 2p"], [14.5, 62.5, 2, "44% F 2p, 27% Rh 4d"], [15.2, 59.6, 2, "44% F 2p, 23% Rh 4d"], [16.0, 93.1, 6, "100% F 2p"], [16.4, 89.2, 14, "96% F 2p"], [16.9, 87.6, 4, "95% F 2p"], [17.6, 81.8, 12, "98% F 2p"], [18.0, 81.9, 4, "98% F 2p"], [18.8, 63.7, 6, "73% F 2p"], [19.5, 55.9, 2, "63% F 2p, 25% P 3p"], [19.6, 75.5, 12, "82% F 2p"], [20.0, 75.2, 4, "82% F 2p"], [22.8, 62.3, 8, "56% F 2p, 25% P 3s"], [38.6, 105.3, 16, "88% F 2s"], [40.0, 90.0, 8, "75% F 2s"], [58.4, 65.1, 6, "99% Rh 4p", "DFT's"], [91.7, 43.9, 2, "95% Rh 4s", "DFT's"], [675.4, 1012.8, 24, "100% F 1s", "DFT's"]], "BEB_cross_section_Å²": {"10 eV": 0.124, "12 eV": 0.632, "15 eV": 1.93, "20 eV": 5.66, "30 eV": 14.5, "50 eV": 23.9, "70 eV": 27.6, "100 eV": 29.1, "200 eV": 26.1, "500 eV": 17.0, "1000 eV": 10.7}, "its_peak": {"eV": 105, "Å²": 29.2}, "BEB_rate_coefficient_for_Maxwellian_electrons_m³_per_s": {"kT = 2 eV": 3.6e-16, "kT = 3 eV": 3.1e-15, "kT = 5 eV": 2.3e-14, "kT = 10 eV": 1.4e-13}, "agreement": "Its first level, at 9.38 eV, is 2% below ωB97M-V's vertical ionisation energy without its spin–orbit shift. Its peak is 21% above that on Hartree–Fock's levels, and its rate at kT = 3 eV is 40% above theirs."}, "in_ωB97M-V": {"dipole_moment_D": 0.41, "mean_polarisability_Å³": 19.3}, "atoms_in_ωB97X-D3(BJ)_Å": "Rh 0.000 0.000 0.000; H 0.895 -0.539 -1.202; F -2.785 0.572 1.600; P -1.240 0.739 1.680; F -1.184 2.250 2.047; F -1.010 0.143 3.098; F 3.037 -0.507 1.095; P 1.969 0.593 0.795; F 2.879 1.531 -0.059; F 2.058 1.366 2.154; F -1.977 2.292 -1.264; P -0.878 1.230 -1.606; F 0.057 2.141 -2.463; F -1.613 0.523 -2.789; F -1.212 -2.792 -1.165; P -0.591 -2.121 0.101; F 0.495 -3.205 0.395; F -1.658 -2.585 1.149", "run_times": ["ωB97X-D3(BJ) relaxations of a neutral species, with its vibrations, and its single points in four functionals and with spin–orbit coupling, and its ions at that structure, its Hartree–Fock orbitals and its dipole in small fields, in PySCF (18 atoms): 5,026 s on 16 vCPUs (AMD EPYC).", "ωB97X-D3(BJ) single points of a neutral and its cation, with the neutral's Hartree–Fock orbitals and G0W0 levels, in PySCF (18 atoms): 1,232 s on 32 vCPUs (AMD EPYC)."]}